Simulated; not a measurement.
{"formula": "CaAuBi", "space_group": "F-43m", "property": "Bader charges", "method": {"name": "r²SCAN+rVV10, with Bader's analysis of the density", "program": "our DFT code", "known_error": "In our tests on over 100 crystals, our DFT code's and VASP's mean charges of an element differed by 0.01 e in the median, and by about 0.3 e at most, in perchlorates, where our DFT code's match a calculation with all the electrons."}, "notes": ["A Bader charge is not an oxidation state: in a salt it's usually smaller, and in an alloy it also counts how the atoms share the space.", "Our own script averages the atoms' charges, and gives any maximum of the density on a bond between two like atoms of a non-metal or metalloid to those atoms.", "Electrons between the atoms, as in an electride, count as an atom's unless the density has a maximum there.", "The values leave out spin–orbit coupling."], "caution": "The crystal's structure or ground state is in some doubt; see the notes after the results.", "structure": {"cell": {"a": 6.866}, "sites": [["Ca", "4a", 0, 0, 0], ["Au", "4c", 0.25, 0.25, 0.25], ["Bi", "4b", 0.5, 0.5, 0.5]], "relaxed_in": "r²SCAN+rVV10", "starting_structure": "a measured one from the Crystallography Open Database"}, "values": {"mean_charges_e": {"Ca": 1.42, "Au": -1.09, "Bi": -0.33}, "mean_basin_volumes_Å3": {"Ca": 14.3, "Au": 30.0, "Bi": 36.6}}, "ground_state": {"method": "r²SCAN+rVV10", "program": "our DFT code", "energy_above_hull_meV_per_atom": 0, "magnetic_order": "none"}, "notes_on_the_results": {"notes": ["The remaining notes are on the crystal's structure and ground state.", "Learned potentials relaxed some other structures of this formula and put them higher, and DFT didn't calculate them, so one may still be lower."]}, "run_times": {"this_property": ["Our DFT code, r²SCAN+rVV10 single point with Bader charges (3 atoms, 14×14×14 k-mesh): 14 s on 4 vCPUs (Intel Xeon)."]}}